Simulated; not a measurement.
{"formula": "Na4Al3Ta(PO4)6", "space_group": "P1", "property": "Bader charges", "method": {"name": "r²SCAN, with Bader's analysis of the density", "program": "our DFT code", "known_error": "In our tests on over 100 crystals, our DFT code's and VASP's mean charges of an element differed by 0.01 e in the median, and by about 0.3 e at most, in perchlorates, where our DFT code's match a calculation with all the electrons."}, "notes": ["Sites are numbered by element in the order of the structure's list, and are given only where an element's atoms differ by 0.05 e or more.", "A Bader charge is not an oxidation state: in a salt it's usually smaller, and in an alloy it also counts how the atoms share the space.", "Our own script averages the atoms' charges, and gives any maximum of the density on a bond between two like atoms of a non-metal or metalloid to those atoms.", "The values leave out spin–orbit coupling.", "The remaining notes are on the crystal's structure and ground state.", "In a wide-gap oxide of Ti, V, Nb, Ta, Mo or W, the gap in r²SCAN is typically 0 to 15% below the measured edge of absorption, by our tests."], "structure": {"cell": {"a": 8.493, "b": 8.491, "c": 8.681, "alpha": 60.5, "beta": 60.63, "gamma": 60.04}, "sites": [["Na", "1a", 0, 0, 0], ["Na", "1a", 0.0997, 0.7515, 0.7421], ["Na", "1a", 0.364, 0.3597, 1.0122], ["Na", "1a", 0.6307, 0.2813, 0.2369], ["Al", "1a", 0.2563, 0.893, 0.3176], ["Al", "1a", 0.7599, 0.4037, 0.8032], ["Al", "1a", 0.9632, 0.6061, 0.1907], ["Ta", "1a", 0.4763, 0.1111, 0.6714], ["P", "1a", 0.0678, 0.2922, 0.0048], ["P", "1a", 0.1395, 0.2155, 0.4954], ["P", "1a", 0.3685, 0.7026, 0.01], ["P", "1a", 0.5715, 0.5168, 0.5035], ["P", "1a", 0.6544, 0.9963, 0.0054], ["P", "1a", 0.8768, 0.784, 0.4863], ["O", "1a", 0.0446, 0.8059, 0.4834], ["O", "1a", 0.0494, 0.4688, 0.026], ["O", "1a", 0.0992, 0.1069, 0.1681], ["O", "1a", 0.1233, 0.3916, 0.3209], ["O", "1a", 0.1662, 0.0361, 0.4748], ["O", "1a", 0.1951, 0.6849, 0.0116], ["O", "1a", 0.2508, 0.2637, 0.8301], ["O", "1a", 0.3279, 0.1831, 0.5178], ["O", "1a", 0.3346, 0.7341, 0.1815], ["O", "1a", 0.3907, 0.6892, 0.4855], ["O", "1a", 0.3979, 0.8845, 0.8366], ["O", "1a", 0.4689, 0.9802, 0.163], ["O", "1a", 0.5422, 0.5231, 0.9827], ["O", "1a", 0.5451, 0.3433, 0.5071], ["O", "1a", 0.5907, 0.4586, 0.692], ["O", "1a", 0.6304, 0.0393, 0.8201], ["O", "1a", 0.6835, 0.1701, 0.9894], ["O", "1a", 0.6996, 0.9754, 0.5038], ["O", "1a", 0.75, 0.5397, 0.3392], ["O", "1a", 0.8238, 0.6194, 0.6557], ["O", "1a", 0.8374, 0.8224, 0.018], ["O", "1a", 0.8944, 0.3223, 0.9693], ["O", "1a", 0.9084, 0.774, 0.3025], ["O", "1a", 0.9752, 0.2418, 0.675]], "relaxed_in": "r²SCAN", "starting_structure": "a calculated one from the Materials Project"}, "values": {"mean_charges_e": {"Na": 0.9, "Al": 2.63, "Ta": 3.15, "P": 3.91, "O": -1.59}, "charges_of_unlike_sites_e": {"O1": -1.62, "O2": -1.63, "O3": -1.62, "O4": -1.63, "O5": -1.62, "O6": -1.63, "O7": -1.49, "O8": -1.47, "O9": -1.62, "O10": -1.62, "O11": -1.48, "O12": -1.62, "O13": -1.63, "O14": -1.47, "O15": -1.63, "O16": -1.47, "O17": -1.63, "O18": -1.46, "O19": -1.63, "O20": -1.63, "O21": -1.62, "O22": -1.63, "O23": -1.63, "O24": -1.63}, "mean_basin_volumes_Å3": {"Na": 8.5, "Al": 3.2, "Ta": 8.8, "P": 2.7, "O": 15.6}}, "ground_state": {"method": "r²SCAN", "program": "our DFT code", "energy_above_hull_meV_per_atom": 2, "magnetic_order": "none"}, "run_times": {"this_property": ["Our DFT code, r²SCAN single point with Bader charges (38 atoms, 108 k-points): 22 s on 16 vCPUs (AMD EPYC)."]}}